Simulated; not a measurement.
{"formula": "SrAg3Au2", "space_group": "P6/mmm", "property": "electric field gradients and quadrupole couplings", "method": {"name": "r²SCAN", "program": "dft", "known_error": "These runs use's own PAW data, which differ from the ground state's."}, "notes": ["The gradients are for atoms at rest. Vzz is the tensor's principal value of largest size. A coupling is the size of eQVzz/h, for the isotope's tabulated quadrupole moment Q (Stone, IAEA, INDC(NDS)-0833, 2021).", "Spin–orbit coupling is left out, which can move the gradients at and beside Au. In our tests it moved some heavy elements' by next to nothing, and Bi's in Bi₂Se₃ by over half."], "caution": "Some of these results are doubtful; see the notes after them.", "values": {"sites": {"Sr": {"Vzz_1e21_V_per_m2": 6.55, "asymmetry": 0.0, "isotope": "87Sr", "quadrupole_coupling_size_MHz": 48.3, "highest_NQR_line_MHz": 8.05}, "Ag": {"Vzz_1e21_V_per_m2": 10.7, "asymmetry": 0.44}, "Au": {"Vzz_1e21_V_per_m2": -22.9, "asymmetry": 0.0, "Vzz_axis": "along c", "isotope": "197Au", "quadrupole_coupling_size_MHz": 302, "highest_NQR_line_MHz": 151}}}, "structure": {"cell": {"a": 5.669, "c": 4.627}, "sites": [["Sr", "1a", 0, 0, 0], ["Ag", "3g", 0.5, 0, 0.5], ["Au", "2c", "1/3", "2/3", 0]], "relaxed_in": "r²SCAN", "starting_structure": "a calculated one from the Open Quantum Materials Database"}, "ground_state": {"method": "r²SCAN", "program": "dft", "energy_above_hull_meV_per_atom": 34, "magnetic_order": "none"}, "notes_on_the_results": {"notes": ["By Löwdin's projections in the DFT code, Au's d orbitals hold 9.76 electrons, and dxy + dx²−y² − (dxz + dyz)/2 − dz² is +0.02, with z along the axis of Vzz. These counts move charge from anions to cations, so they compare only between sites with like neighbours, and to about 0.03 electron. A positive imbalance makes Vzz more positive, but uneven p orbitals, which aren't counted, often outweigh it.", "The gradient at Au is less sure than the known error says. Those of linear gold(I) were 11 to 38% too small, and those of square-planar gold(III) up to 1.9 mm/s off, most of all where the measured one is near zero.", "At Sr and Ag, a coarser mesh of k-points may change the gradient by up to a quarter, or by 0.04 × 10²¹ V/m² where it is small."]}, "run_times": {"this_property": ["r²SCAN single point with electric field gradients (6 atoms, 4,050 k-points): 81 s on 4 vCPUs (Intel Xeon).", "r²SCAN single point with electric field gradients on a coarser k-mesh as a check (6 atoms, 1,694 k-points): 38 s on 4 vCPUs (Intel Xeon).", "r²SCAN single point (6 atoms, 891 k-points): 13 s on 4 vCPUs (AMD EPYC).", "Together these used 8.8 vCPU-minutes."]}}